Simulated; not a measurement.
{"formula": "Sc2Mg2Tc", "space_group": "I4/mmm", "property": "relaxed structure and formation energy", "method": {"name": "r²SCAN", "program": "dft", "known_error": "On alloys and other crystals with few anions or none in our tests, it missed measured formation enthalpies by 0.05 eV per atom and volumes by 1.5% on average. Its competing phases and elements may have used any of our builds. Put on one zero, their energies agreed within 0.13 meV per atom in nine of ten, but about one magnetic run in fifty ended in another state."}, "notes": ["A learned potential took the relaxation's first steps, and DFT finished it. No distortion of lower symmetry was looked for, except any that an order of spins or orbitals brings, so the crystal may be unstable against one.", "The hull is built from a list of measured and predicted phases of these elements, in the same method. Most of those were relaxed by a learned potential and then loosely by DFT, which in a few left the potential's cell as it was.", "In our tests the cohesive energies of 22 transition metals missed by 0.4 eV per atom on average, and a compound carries its elements' errors in proportion.", "The density takes Tc's mass number as 98.", "The states at the Fermi level are averaged over about 0.1 eV.", "The formation energy is relative to hcp Sc (ferromagnetic in r²SCAN, unlike the real metal; the moments lower that metal by about 40 meV per Sc atom), hcp Mg and hcp Tc.", "Our list of phases has no other structure of this formula, so none was compared.", "Technetium has no stable isotope, so this crystal is radioactive."], "values": {"formation_energy_eV_per_atom": -0.177, "energy_above_hull_meV_per_atom": 0, "cohesive_energy_eV_per_atom": 3.72, "band_gap_eV": 0.0, "states_at_fermi_level_per_eV_per_atom": 0.64, "unenhanced_sommerfeld_coefficient_mJ_per_K2_per_mol_of_atoms": 1.51, "density_g_per_cm3": 3.77, "volume_Å3_per_atom": 20.85, "magnetic_order": "none", "dimensions_of_bonding": 3, "is_polar": false, "nearest_neighbours_Å": {"Sc–Tc": 2.78, "Mg–Mg": 3.09}, "neighbours": {"Sc": "4 Tc at 2.78 Å, 5 Sc (1 at 2.96 and 4 at 3.33 Å) and 4 Mg at 3.24 Å", "Mg": "8 Mg (4 at 3.09 and 4 at 3.33 Å) and 4 Sc at 3.24 Å", "Tc": "8 Sc at 2.78 Å [cube]"}, "shortest_distances_of_other_pairs_Å": {"Tc–Tc": 3.33, "Mg–Tc": 3.71}, "lowest_mixture_of_other_formulas": [{"formula": "Sc2MgTc", "space_group": "P4/mmm", "share_of_atoms": 0.8, "formation_energy_eV_per_atom": -0.2, "structure_is_by_analogy": true}, {"formula": "Mg", "share_of_atoms": 0.2}], "energy_above_that_mixture_meV_per_atom": -17}, "structure": {"cell": {"a": 3.327, "c": 18.842}, "sites": [["Sc", "4e", 0, 0, 0.4216], ["Mg", "4e", 0, 0, 0.1969], ["Tc", "2a", 0, 0, 0]], "relaxed_in": "r²SCAN", "before_relaxation": {"source": "a calculated one from the Alexandria database", "space_group": "I4/mmm", "cell": {"a": 3.329, "c": 18.89}, "sites": [["Sc", "4e", 0, 0, 0.421], ["Mg", "4e", 0, 0, 0.1972], ["Tc", "2a", 0, 0, 0]]}}, "notes_on_the_results": {"notes": ["The relaxed crystal is itself among the listed phases, one from Alexandria.", "No lower state came from starting with parallel or opposed spins."]}, "run_times": {"relaxation_and_ground_state": ["The learned potential PET-MAD, first guess at the structure, which DFT may not use (5 atoms): 12 s on 4 vCPUs (Intel Xeon).", "r²SCAN single point, 10 runs: from 3 s (5 atoms, 324 k-points, light settings) to 11 s (10 atoms, 200 k-points, spin-polarised, light settings) on 4 vCPUs (AMD EPYC), summing to 51 s.", "r²SCAN single point (10 atoms, 196 k-points, spin-polarised, light settings): 11 s on 16 vCPUs (Intel Xeon).", "r²SCAN relaxation (5 atoms, 400 k-points, 5 steps): 7 s on 4 vCPUs (AMD EPYC).", "r²SCAN single point with band energies (5 atoms, 576 k-points, bands at 198 k-points): 6 s on 4 vCPUs (AMD EPYC).", "Together these used 8.0 vCPU-minutes."]}}